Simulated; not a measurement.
{"formula": "ZrPd6Al5", "space_group": "Cmmm", "property": "plasma frequency and Fermi velocity", "method": {"name": "r²SCAN", "program": "The DFT code and BoltzTraP2 26.3.1", "known_error": "In our tests on 28 metals, its plasma frequencies missed the measured ones by 13% in the median and were mostly too high, most of all in the magnets Fe and FeSn, at 1.7 and 2.6 times the measured."}, "notes": ["BoltzTraP2 interpolated the bands from 814 irreducible k-points. The sums over the Fermi surface are at 300 K, without spin–orbit coupling. The plasma frequency is Drude's, unscreened. All electrons are taken to have one mean free path λ, which isn't calculated. Correlations that make electrons heavier are left out."], "values": {"plasma_frequency_eV": 4.29, "rms_fermi_velocity_1e5_m_per_s": 5.5, "resistivity_times_mean_free_path_1e-16_ohm_m2": 16.0, "lowest_plasma_frequency_eV": 3.07, "highest_plasma_frequency_eV": 5.07, "resistivity_times_mean_free_path_along_best_axis_1e-16_ohm_m2": 11.7, "resistivity_times_mean_free_path_along_worst_axis_1e-16_ohm_m2": 28.4}, "structure": {"cell": {"a": 4.407, "b": 13.197, "c": 6.207}, "sites": [["Zr", "2a", 0, 0, 0], ["Pd", "4l", 0, 0.5, 0.2632], ["Pd", "8n", 0, 0.1723, 0.2569], ["Al", "2d", 0, 0, 0.5], ["Al", "4i", 0, 0.3307, 0], ["Al", "4j", 0, 0.3371, 0.5]], "relaxed_in": "r²SCAN", "starting_structure": "a calculated one from the Alexandria database"}, "ground_state": {"method": "r²SCAN", "program": "dft", "energy_above_hull_meV_per_atom": 69, "magnetic_order": "none"}, "notes_on_the_results": {"notes": ["The plasma frequency is 5.07 eV along a, 4.48 along c and 3.07 along b, with a root mean square of 4.29. On their own k-mesh, these sums have 0.35 states per eV and atom at the Fermi level.", "The resistivity times λ is 11.7 × 10⁻¹⁶ Ω m² along a, 14.8 along c and 28.4 along b, with a harmonic mean of 16.0.", "The remaining notes are on the crystal's structure and ground state.", "The crystal's relaxation began in space group P2/m with 12 atoms in the primitive cell, and ended within 0.03 Å of the higher symmetry of space group Cmmm."]}, "run_times": {"this_property": ["r²SCAN single point with band energies, 5 runs (12 atoms, 270 k-points): from 11 s (bands at 123 k-points) to 26 s (bands at 814 k-points) on 16 vCPUs (AMD EPYC), summing to 81 s.", "BoltzTraP2, band interpolation and Boltzmann transport, 3 runs (12 atoms, 6 bands): from 6 s (123 irreducible k-points) to 8 s (814 irreducible k-points) on 4 vCPUs (AMD EPYC), summing to 21 s.", "Together these used 23 vCPU-minutes."]}}